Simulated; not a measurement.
{"formula": "BaBr3", "space_group": "P2_1/m", "property": "relaxed structure and formation energy", "method": {"name": "r²SCAN+rVV10", "program": "dft"}, "notes": ["The hull is built from a list of measured and predicted phases of these elements, in the same method. Most of those were relaxed by a learned potential and then loosely by DFT, which in a few left the potential's cell as it was.", "The states at the Fermi level are averaged over about 0.1 eV.", "A label such as Br1 counts that element's sites, in the structure's order.", "The formation energy is relative to bcc Ba and solid Br₂."], "caution": "Some of these results are doubtful; see the notes after them.", "values": {"formation_energy_eV_per_atom": -1.88, "energy_above_hull_meV_per_atom": 38, "cohesive_energy_eV_per_atom": 3.55, "band_gap_eV": 0.0, "states_at_fermi_level_per_eV_per_atom": 0.11, "unenhanced_sommerfeld_coefficient_mJ_per_K2_per_mol_of_atoms": 0.26, "density_g_per_cm3": 4.79, "volume_Å3_per_atom": 32.71, "magnetic_order": "none", "dimensions_of_bonding": 3, "is_polar": false, "nearest_neighbours_Å": {"Br–Br": 2.85, "Ba–Br": 3.21}, "neighbours": {"Ba": "9 Br at 3.21 to 3.53 Å", "Br1": "2 Br at 2.85 and 2.92 Å (180° apart) and 3 Ba (2 at 3.36 and 1 at 3.53 Å)", "Br2": "2 Br at 2.85 and 2.92 Å (180° apart) and 2 Ba at 3.33 Å", "Br3": "4 Ba (1 at 3.21, 1 at 3.22 and 2 at 3.44 Å)"}, "lowest_mixture_of_other_formulas": [{"formula": "BaBr2", "space_group": "Pnma", "share_of_atoms": 0.75, "formation_energy_eV_per_atom": -2.556, "structure_is_from": "the Materials Project"}, {"formula": "Br2", "share_of_atoms": 0.25}], "energy_above_that_mixture_meV_per_atom": 38}, "structure": {"cell": {"a": 5.768, "b": 5.365, "c": 8.571, "beta": 99.39}, "sites": [["Ba", "2e", 0.2016, 0.25, 0.2887], ["Br", "2e", 0.0972, 0.25, 0.8715], ["Br", "2e", 0.5905, 0.25, 0.8716], ["Br", "2e", 0.7419, 0.25, 0.4573]], "relaxed_in": "r²SCAN+rVV10", "before_relaxation": {"source": "a calculated one from the Alexandria database", "space_group": "P2_1/m", "cell": {"a": 5.821, "b": 5.021, "c": 10.507, "beta": 97.98}, "sites": [["Ba", "2e", 0.2048, 0.25, 0.3192], ["Br", "2e", 0.0889, 0.25, 0.8425], ["Br", "2e", 0.5842, 0.25, 0.8423], ["Br", "2e", 0.7413, 0.25, 0.465]]}}, "notes_on_the_results": {"notes": ["DFT reaches this structure both by itself and after a learned potential has taken the relaxation's first steps. No distortion of lower symmetry was looked for, except any that an order of spins or orbitals brings, so the crystal may be unstable against one.", "The crystal's relaxation moved far from the starting structure.", "Through its 9 Br, Ba shares faces with 2 Ba, edges with 6 Ba, and corners with 2 Ba.", "The crystal's strongest bonds, judged by their lengths, formed layers before its relaxation, and now form a three-dimensional network. A bond that joins them, Ba–Br, has shortened from 4.96 to 3.53 Å.", "An estimate puts this formula's other structure higher. It rests on a stored DFT result in the DFT code's r²SCAN, shifted by a fit to the scale of the DFT code's r²SCAN+rVV10. Only the shift depends on a structure that a learned potential relaxed.", "No moments survive from a start with parallel spins.", "In our runs, under 1% of the halogen-rich crystals that began from a measured structure were metals without moments. So the real crystal may distort, split its valences or take moments, and have a gap, though HSE06 seldom opened one in such a metal's own structure."], "on_the_method": {"known_error": "On compounds with a large volume per atom in our tests, it missed measured formation enthalpies by 0.06 eV per atom and volumes by 1.7% on average. Its competing phases and elements may have used any of our builds. Put on one zero, their energies agreed within 0.13 meV per atom in nine of ten, but about one magnetic run in fifty ended in another state."}}, "run_times": {"relaxation_and_ground_state": ["The learned potential PET-MAD, first guess at the structure, which DFT may not use (8 atoms): 9 s on 4 vCPUs (AMD EPYC).", "r²SCAN+rVV10 single point, 4 runs (8 atoms): from 9 s (72 k-points, light settings) to 18 s (36 k-points, spin-polarised) on 4 vCPUs (Intel Xeon), summing to 58 s.", "r²SCAN+rVV10 single point (8 atoms, 350 k-points): 19 s on 16 vCPUs (Intel Xeon).", "r²SCAN+rVV10 relaxation, 3 runs (8 atoms): from 5 s (60 k-points, 9 steps) to 11 s (60 k-points, 2 steps) on 16 vCPUs, summing to 22 s.", "r²SCAN+rVV10 single point with band energies (8 atoms, 168 k-points, bands at 267 k-points): 11 s on 16 vCPUs (Intel Xeon).", "Together these used 18 vCPU-minutes."]}}